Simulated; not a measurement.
{"formula": "TlSr2Nb3O10", "space_group": "P4/mmm", "property": "orbital make-up of the electronic states", "method": {"name": "r²SCAN, with Löwdin's projections of the states", "program": "our DFT code", "known_error": "In our tests on 61 crystals, our DFT code and VASP agreed within 0.05 eV on a centre and 1 point on a share nine times in ten, but another choice of orbitals often changes a share by 10 to 60% of itself, and typically moves a centre by 0.1 eV, or by 0.3 for an early metal's d and 0.7 for a metal's p."}, "notes": ["Our DFT code projects the states on free atoms' orbitals, made orthogonal by Löwdin's method, and our own script averages over energy, so counts and shares are approximate.", "A shell's centre is the mean energy of the middle 80% of its filled states, over all its element's atoms, and its marks are the means around their 10% and 90% points. Its count includes its share of the bonds, so a formally empty shell has one too.", "What a shell has below the lowest energy that is counted, as in the 2s bands of N, O and F, is left out, so its count can be short.", "Energies are from the valence-band top, and states are counted down to −12 eV, or −17 for Tl 6s. A shell may have gaps between its marks, so its centre is a mean and needn't be a level. Weight in a distant band can pull a mark far out, and the centre too.", "The shares of the highest filled and the lowest empty state are means over any states that are degenerate with them. Those within 0.3 eV can differ, since a flatter band nearby can outweigh that state.", "The rest of the states lies in shells that aren't named, such as most elements' outer s, or in no orbital, as between the atoms. Most metals' empty p shells aren't projected on, so their neighbours' counts and shares take in part of that weight.", "The empty d shell of Sr is projected on for the shares, and not for the counts.", "The d shell of Sr is wide enough to take in part of the neighbours' states, so its weight in the filled states can be too high.", "These states are calculated without spin–orbit coupling, which would split Tl 6p.", "The remaining notes are on the crystal's structure and ground state.", "The gap in r²SCAN is typically 20 to 30% too narrow, by our tests."], "values": {"filled_shells": {"Tl 6s": {"electrons_per_atom": 1.9, "centre_eV": -2.89, "lower_mark_eV": -4.6, "upper_mark_eV": -0.7}, "Tl 6p": {"electrons_per_atom": 0.4, "centre_eV": -2.78, "lower_mark_eV": -4.4, "upper_mark_eV": -1.2}, "Nb 4d": {"electrons_per_atom": 2.6, "centre_eV": -3.59, "lower_mark_eV": -4.9, "upper_mark_eV": -1.8}, "O 2p": {"electrons_per_atom": 4.9, "centre_eV": -2.15, "lower_mark_eV": -4.3, "upper_mark_eV": -0.6}}, "shares_within_0.3_eV_of_the_valence_band_top_percent": {"O 2p": 95, "Tl 6s": 2, "Sr 4d": 1, "Nb 4d": 1, "the rest": 1}, "shares_within_0.3_eV_of_the_conduction_band_bottom_percent": {"Nb 4d": 94, "O 2p": 4, "Sr 4d": 1}, "shares_of_the_highest_filled_state_percent": {"O 2p": 90, "Tl 6s": 8, "Sr 4d": 1, "Nb 4d": 1, "the rest": 1}, "shares_of_the_lowest_empty_state_percent": {"Nb 4d": 98, "Sr 4d": 2}}, "structure": {"cell": {"a": 3.927, "c": 15.195}, "sites": [["Tl", "1a", 0, 0, 0], ["Sr", "2g", 0, 0, 0.3537], ["Nb", "1d", 0.5, 0.5, 0.5], ["Nb", "2h", 0.5, 0.5, 0.2122], ["O", "2e", 0, 0.5, 0.5], ["O", "2h", 0.5, 0.5, 0.0961], ["O", "2h", 0.5, 0.5, 0.3715], ["O", "4i", 0, 0.5, 0.2397]], "relaxed_in": "r²SCAN", "starting_structure": "a calculated one, made by putting other elements into a structure from the Materials Project or the Crystallography Open Database and relaxing it with the learned potential PET-OMat"}, "ground_state": {"method": "r²SCAN", "program": "our DFT code", "energy_above_hull_meV_per_atom": 11, "magnetic_order": "none"}, "run_times": {"this_property": ["Our DFT code, r²SCAN single point with density of states, 2 runs (16 atoms, 147 k-points, 784-point k-mesh for the density of states): 20 to 24 s each on 16 vCPUs (Intel Xeon).", "Of these, the runs added for the analysis of the shells (methods run: r²SCAN) used 5.3 vCPU-minutes.", "Of these, the runs added for the analysis of the band edges (methods run: r²SCAN) used 6.4 vCPU-minutes.", "A calculation may also rest on runs that weren't added for it."]}}